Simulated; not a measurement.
{"formula": "KH3Se2O6", "space_group": "Pbcn", "property": "relaxed structure and ground state", "method": {"name": "r²SCAN0", "program": "dft", "in_general": "The crystal is relaxed with density functional theory in a plane-wave PAW code, using r²SCAN0, a hybrid of r²SCAN with a quarter of exact exchange, with spin. DFT starts from a learned potential's guess (PET-MAD or PET-OMat) where that lies near the starting structure, and from the starting structure too where the guess goes far. A few collinear magnetic orders are tried wherever a moment survives, and the relaxation keeps the starting symmetry unless such an order lowers it. All this is at 0 K, for perfectly ordered crystals, without zero-point energy, spin–orbit coupling, a Hubbard U or long-range dispersion forces. Here r²SCAN relaxes each crystal first and searches its magnetic orders. r²SCAN0 then relaxes it again on a coarser k-mesh, and its energy is corrected to the usual mesh by the change that r²SCAN shows between the two. In HSE06, where we tested it, that leaves an error of about 2 meV per atom in an insulator, and up to 20 in a metal. Where both functionals give a crystal no moments and a gap of over 0.15 eV, and r²SCAN shows that the coarser mesh displaces its structure, that is corrected in the same way.", "caveats": ["In the real crystal, the H of each of the shortest hydrogen bonds lies in one of two places at random. Here it lies midway between them."]}, "structure": {"cell": {"a": 16.082, "b": 6.228, "c": 6.307}, "sites": [["K", "4c", 0, 0.186, 0.25], ["H", "4c", 0, 0.6214, 0.25], ["H", "8d", 0.1708, 0.0667, 0.5355], ["Se", "8d", 0.1481, 0.3133, 0.7951], ["O", "8d", 0.0636, 0.3883, 0.6504], ["O", "8d", 0.11, 0.1102, 0.9313], ["O", "8d", 0.2043, 0.1863, 0.5971]], "relaxed_in": "r²SCAN0", "starting_structure": "a calculated one from the Materials Project", "before_relaxation": {"space_group": "Pbcn", "cell": {"a": 16.252, "b": 6.403, "c": 6.478}, "sites": [["K", "4c", 0, 0.1886, 0.25], ["H", "4c", 0, 0.6233, 0.25], ["H", "8d", 0.172, 0.0585, 0.531], ["Se", "8d", 0.1502, 0.308, 0.7908], ["O", "8d", 0.0634, 0.3866, 0.6491], ["O", "8d", 0.1112, 0.1091, 0.9328], ["O", "8d", 0.2069, 0.1785, 0.5914]]}}, "values": {"volume_Å3_per_atom": 13.16, "density_g_per_cm3": 3.11, "formation_energy_eV_per_atom": -1.079, "band_gap_eV": 7.46, "least_direct_gap_eV": 7.46, "magnetic_order": "none"}, "notes_on_the_results": {"notes": ["Relaxed KH₃Se₂O₆: space group Pbcn, 48 atoms in the primitive cell, 13.16 Å³ per atom, 3.11 g/cm³", "Neighbours: K has 8 O at 2.72 to 3.00 Å. H1 has 2 O at 1.20 Å (174° apart). H2 has 1 O at 1.00 Å, and faces 1 O at 1.61 Å (O–H···O 175°). Se has 3 O (1 at 1.65, 1 at 1.70 and 1 at 1.73 Å) [SeO₃ trigonal pyramid]. O1 has 1 H at 1.20 Å, 1 Se at 1.70 Å and 2 K at 2.91 and 3.00 Å. O2 has 1 H at 1.61 Å on another atom, 1 Se at 1.65 Å and 2 K at 2.72 and 2.80 Å. O3 has 1 H at 1.00 Å and 1 Se at 1.73 Å. The shortest K–K distance is 3.91 Å.", "The strongest bonds, judged by their lengths, form layers, and the shortest contact between those is Se–O at 3.04 Å.", "Formation energy: −1.079 eV per atom, from bcc K (space group Im-3m), H₂ molecules, trigonal Se (space group P3_121) and O₂ molecules.", "Magnetism: no moments.", "r²SCAN had relaxed the crystal to 13.27 Å³ per atom.", "Band gap (r²SCAN0): 7.46 eV, direct, at Γ. On this structure r²SCAN's gap is 5.36 eV, and direct."]}, "run_times": {"this_calculation": ["The learned potential PET-MAD, first guess at the structure, which DFT may not use (48 atoms): 16 s on 4 vCPUs (AMD EPYC).", "r²SCAN single point, 2 runs (48 atoms): 14 s (60 k-points) and 38 s (18 k-points, spin-polarised) on 16 vCPUs.", "r²SCAN single point (48 atoms, 9 k-points): 35 s on 4 vCPUs (Intel Xeon).", "r²SCAN relaxation, 2 runs (48 atoms): 16 s (18 k-points, 9 steps) and 31 s (60 k-points, 2 steps) on 16 vCPUs (AMD EPYC).", "r²SCAN0 relaxation (48 atoms, 9 k-points, 7 steps): 79 s on 16 vCPUs (AMD EPYC).", "r²SCAN single point with band energies, 2 runs (48 atoms, 18 k-points): 16 s (bands at 36 k-points) and 24 s (bands at 11 k-points) on 16 vCPUs.", "r²SCAN0 single point with band energies (48 atoms, 12 k-points, bands at 3 k-points): 42 s on 16 vCPUs (AMD EPYC).", "Together these used 73 vCPU-minutes."]}}